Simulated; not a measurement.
{"formula": "Sr3SbN", "space_group": "P6_3/mmc", "property": "Mössbauer parameters", "of": {"nucleus": "121Sb"}, "method": {"name": "r²SCAN+rVV10", "program": "dft", "known_error": "In our tests its isomer shifts missed 16 measured ones by 0.5 mm/s on average, and its quadrupole couplings missed 83 measured ones of various elements, three of them Sb's, by 10% in the median."}, "notes": ["The parameters are for atoms at rest. Velocities are for the γ ray of 37.13 keV. The coupling is eQVzz, for the ground level's tabulated quadrupole moment Q of −543 mb (Stone, IAEA, INDC(NDS)-0833, 2021).", "The isomer shift is against InSb, from the density at the nucleus by a straight line that is fitted to the measured shifts of 16 sites. In our tests that line put InSb itself at +0.47 mm/s, and not at zero. How well it ranks similar crystals hasn't been tested.", "Spin–orbit coupling is left out, which can move the gradients at and beside Sb. In our tests it moved some heavy elements' by next to nothing, and Bi's in Bi₂Se₃ by over half.", "The remaining notes are on the crystal's structure and ground state.", "Without spin–orbit coupling, a narrow gap in r²SCAN+rVV10 of a compound of Sb, Te, Hg or Tl can be too wide as well as too narrow."], "structure": {"cell": {"a": 7.191, "c": 6.295}, "sites": [["Sr", "6h", 0.8439, 0.6878, 0.25], ["Sb", "2c", "1/3", "2/3", 0.25], ["N", "2a", 0, 0, 0]], "relaxed_in": "r²SCAN+rVV10", "starting_structure": "a calculated one from the Alexandria database"}, "values": {"sites": {"Sb": {"isomer_shift_mm_per_s": 1.45, "quadrupole_coupling_mm_per_s": -3.14, "Vzz_1e21_V_per_m2": 7.17, "asymmetry": 0, "Vzz_axis": "along c"}}}, "ground_state": {"method": "r²SCAN+rVV10", "program": "dft", "energy_above_hull_meV_per_atom": 28, "magnetic_order": "none"}, "notes_on_the_results": {"notes": ["By Löwdin's projections, Sb's valence shell holds 1.48 s and 3.98 p electrons, of which the p orbital along the axis of Vzz holds 1.32 electrons, and the two across it 1.33 each on average. These counts move charge from anions to cations, so they compare only between sites with like neighbours, and to about 0.03 electron. In our tests an imbalance of under 0.2 electron followed the gradient poorly. In a few test crystals an s electron was worth about −19 mm/s of shift, and a p electron +1.", "The remaining notes are on the crystal's structure and ground state.", "The crystal lies 28 meV per atom above another structure of this formula, one from the Materials Project in space group Pm-3m."]}, "run_times": {"this_property": ["r²SCAN+rVV10 single point with electric field gradients (10 atoms, 162 k-points): 14 s on 4 vCPUs (AMD EPYC).", "r²SCAN+rVV10 single point (10 atoms, 162 k-points): 18 s on 4 vCPUs (AMD EPYC).", "Together these used 2.1 vCPU-minutes."]}}